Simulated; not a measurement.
{"formula": "BaZnSb2", "space_group": "Pnma", "property": "orbital make-up of the electronic states", "method": {"name": "r²SCAN+rVV10, with Löwdin's projections of the states", "program": "our DFT code", "known_error": "In our tests on 61 crystals, our DFT code and VASP agreed within 0.05 eV on a centre and 1 point on a share nine times in ten, but another choice of orbitals often changes a share by 10 to 60% of itself, and typically moves a centre by 0.1 eV, or by 0.3 for an early metal's d and 0.7 for a metal's p."}, "notes": ["Our DFT code projects the states on free atoms' orbitals, made orthogonal by Löwdin's method, and our own script averages over energy, so counts and shares are approximate.", "A shell's centre is the mean energy of the middle 80% of its filled states, over all its element's atoms, and its marks are the means around their 10% and 90% points. Its count includes its share of the bonds, so a formally empty shell has one too.", "In our tests against measurement (in arXiv:1505.05245 and arXiv:2007.11150), r²SCAN put the d states of Zn and Cd 1.6 to 3.2 eV too high.", "Energies are from the Fermi level, and states are counted down to −17 eV. A shell may have gaps between its marks, so its centre is a mean and needn't be a level. Weight in a distant band can pull a mark far out, and the centre too.", "Densities of states are of both spins, and are converged to about 5%, except beside narrow peaks and in dips. Those at the Fermi level are averaged over about 0.1 eV, so beside a steep edge they take in its tail.", "The rest of the states lies in shells that aren't named, such as most elements' outer s, or in no orbital, as between the atoms. Most metals' empty p shells aren't projected on, so their neighbours' counts and shares take in part of that weight.", "The empty d shell of Ba is projected on for the shares, and not for the counts.", "The d shell of Ba is wide enough to take in part of the neighbours' states, so its weight at the Fermi level can be too high.", "These states are calculated without spin–orbit coupling, which would split Ba 5p and Sb 5p."], "structure": {"cell": {"a": 23.823, "b": 4.45, "c": 4.532}, "sites": [["Ba", "4c", 0.1178, 0.25, 0.2214], ["Zn", "4c", 0.2502, 0.25, 0.7201], ["Sb", "4c", 0.0017, 0.25, 0.71], ["Sb", "4c", 0.3167, 0.25, 0.2199]], "relaxed_in": "r²SCAN+rVV10", "starting_structure": "a guess, made by putting other elements into another crystal's structure, and relaxing or resizing it with learned potentials"}, "values": {"filled_shells": {"Ba 5p": {"electrons_per_atom": 6.0, "centre_eV": -13.65, "lower_mark_eV": -13.8, "upper_mark_eV": -13.1}, "Zn 3d": {"electrons_per_atom": 10.0, "centre_eV": -7.66, "lower_mark_eV": -7.8, "upper_mark_eV": -7.4}, "Sb 5s": {"electrons_per_atom": 1.8, "centre_eV": -9.06, "lower_mark_eV": -10.6, "upper_mark_eV": -5.2}, "Sb 5p": {"electrons_per_atom": 4.2, "centre_eV": -2.33, "lower_mark_eV": -5.7, "upper_mark_eV": -0.7}}, "states_at_the_fermi_level_per_eV_per_atom": 0.074, "mean_states_per_eV_per_atom_in_ranges_from_the_fermi_level": {"−1.5 to 0 eV": 0.53, "−0.3 to 0 eV": 0.23, "0 to 0.3 eV": 0.036, "0 to 1.5 eV": 0.17}, "shares_at_the_fermi_level_percent": {"Sb 5p": 53, "Ba 5d": 37, "Sb 5s": 1, "the rest": 9}, "states_at_the_fermi_level_per_eV_per_atom_of_its_element": {"Ba 5d": 0.11, "Zn 3d": 0.001, "Sb 5s": 0.002, "Sb 5p": 0.078}}, "ground_state": {"method": "r²SCAN+rVV10", "program": "our DFT code", "energy_above_hull_meV_per_atom": 0, "magnetic_order": "none"}, "notes_on_the_results": {"notes": ["Within 1.5 eV of the Fermi level the density of states, per eV and atom and averaged over about 0.1 eV, is highest (0.75) at the lower end of that range. Within 1.5 eV of the Fermi level it is lowest (0.036) at +0.15 eV."]}, "run_times": {"this_property": ["Our DFT code, r²SCAN+rVV10 single point with density of states, 2 runs (16 atoms, 192 k-points, 675-point k-mesh for the density of states): 64 to 85 s each on 16 vCPUs (AMD EPYC).", "Of these, the runs added for the analysis of the shells (methods run: r²SCAN+rVV10) used 17 vCPU-minutes.", "Of these, the runs added for the analysis of the Fermi level (methods run: r²SCAN+rVV10) used 23 vCPU-minutes.", "A calculation may also rest on runs that weren't added for it."]}}